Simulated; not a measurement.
{"formula": "Cu2ZnSnSe4", "space_group": "I-4", "property": "Seebeck coefficient against doping and temperature", "of": {"carriers": "holes"}, "method": {"name": "Boltzmann equation at a constant relaxation time, on HSE06's bands with spin–orbit coupling, as our own script fitted them to its levels and r²SCAN's", "program": "The DFT code and BoltzTraP2 26.3.1", "known_error": "In our tests on five undoped semimetals at 300 K, it had the wrong sign in two, and missed the measured coefficients by 8 to 79 μV/K, while it gave another, Fe₂VAl, a false gap of about 1 eV. In our tests on 16 doped crystals with gaps under 1 eV in r²SCAN, it missed 66 measured coefficients by 20 μV/K in the median, and nine in ten by under 70."}, "notes": ["BoltzTraP2 interpolated the bands from 234 k-points that symmetry leaves distinct, and misses further points near the edges by about 1 meV.", "Each mass is that of one parabolic band with as many holes and the same conductivity or Seebeck coefficient. Those are of the holes alone, and count the undoped crystal's own among them.", "The values without an axis are for grains of all orientations side by side.", "While one sign of carrier conducts, the coefficient depends on how the relaxation time changes with energy, and not on its length. The second set of values has scattering in proportion to the density of states, which in doped crystals missed measurements by more, nearly always falling short, and sometimes had the wrong sign.", "Doping only moves the Fermi level in the static crystal's bands, which is crude at 10²¹ per cm³. Phonon drag and polarons are left out, and whether the crystal can be so doped or so heated isn't calculated.", "The remaining notes are on the crystal's structure and ground state.", "r²SCAN puts Cu's and Ag's filled d levels too high, so such a compound's gap is typically 0.6 to 1.1 eV too narrow, and can close."], "caution": "Some of these results are doubtful; see the notes after them.", "values": {"net_doping_per_cm3": [1e+18, 1e+19, 1e+20, 1e+21], "seebeck_coefficient_microvolt_per_K": {"300 K": [480, 288, 137, 55], "600 K": [609, 414, 232, 102], "900 K": [404, 484, 297, 138]}, "seebeck_coefficient_with_scattering_by_density_of_states_microvolt_per_K": {"300 K": [398, 209, 76, 25], "600 K": [492, 321, 148, 48], "900 K": [-413, 292, 205, 72]}, "seebeck_coefficient_by_axis_microvolt_per_K": {"a": {"300 K": [479, 286, 137, 54], "600 K": [609, 414, 232, 101], "900 K": [392, 484, 297, 136]}, "c": {"300 K": [482, 291, 136, 57], "600 K": [610, 414, 231, 103], "900 K": [428, 486, 298, 140]}}, "conductivity_over_relaxation_time_1e18_per_ohm_m_s": {"300 K": [0.045, 0.44, 3.9, 36], "600 K": [0.039, 0.39, 3.8, 36], "900 K": [0.05, 0.37, 3.7, 35]}, "conductivity_over_relaxation_time_by_axis_1e18_per_ohm_m_s": {"a": {"300 K": [0.045, 0.44, 3.8, 36], "600 K": [0.039, 0.39, 3.8, 36], "900 K": [0.05, 0.37, 3.7, 35]}, "c": {"300 K": [0.045, 0.44, 4.0, 36], "600 K": [0.04, 0.4, 3.8, 36], "900 K": [0.05, 0.38, 3.7, 35]}}, "undoped_seebeck_coefficient_microvolt_per_K": {"600 K": -431, "900 K": -268}, "undoped_seebeck_coefficient_with_scattering_by_density_of_states_microvolt_per_K": {"600 K": -615, "900 K": -402}, "undoped_seebeck_coefficient_by_axis_microvolt_per_K": {"a": {"600 K": -440, "900 K": -280}, "c": {"600 K": -411, "900 K": -239}}, "undoped_conductivity_over_relaxation_time_1e18_per_ohm_m_s": {"600 K": 0.0026, "900 K": 0.053}, "undoped_conductivity_over_relaxation_time_by_axis_1e18_per_ohm_m_s": {"a": {"600 K": 0.0026, "900 K": 0.055}, "c": {"600 K": 0.0024, "900 K": 0.049}}, "undoped_carriers_of_each_sign_per_cm3": {"600 K": 1e+16, "900 K": 2.6e+17}, "fermi_level_below_the_valence_band_top_eV": {"300 K": [-0.08, -0.01, 0.07, 0.27], "600 K": [-0.22, -0.1, 0.04, 0.26], "900 K": [-0.39, -0.21, -0.02, 0.23]}, "conductivity_mass_in_electron_masses": {"300 K": [0.63, 0.65, 0.73, 0.78], "600 K": [0.72, 0.72, 0.74, 0.79], "900 K": [0.76, 0.76, 0.77, 0.81]}, "seebeck_mass_in_electron_masses": {"300 K": [0.9, 0.92, 1.2, 1.9], "600 K": [1.2, 1.2, 1.4, 1.8], "900 K": [1.5, 1.5, 1.5, 1.8]}, "highest_power_factor_over_relaxation_time_1e10_W_per_m_K2_s": {"300 K": 11, "600 K": 37, "900 K": 66}, "doping_at_that_power_factor_per_cm3": {"300 K": 1e+21, "600 K": 1e+21, "900 K": 1e+21}, "seebeck_coefficient_at_that_power_factor_microvolt_per_K": {"300 K": 55, "600 K": 102, "900 K": 138}, "with_a_coefficient_of_at_least_100_microvolt_per_K": {"highest_power_factor_over_relaxation_time_1e10_W_per_m_K2_s": {"300 K": 8.3}, "doping_at_that_power_factor_per_cm3": {"300 K": 2e+20}, "seebeck_coefficient_at_that_power_factor_microvolt_per_K": {"300 K": 101}}, "gap_of_these_bands_eV": 0.75}, "structure": {"cell": {"a": 5.7, "c": 11.378}, "sites": [["Cu", "2a", 0, 0, 0], ["Cu", "2c", 0, 0.5, 0.25], ["Zn", "2b", 0, 0, 0.5], ["Sn", "2d", 0, 0.5, 0.75], ["Se", "8g", 0.2333, 0.259, 0.1201]], "relaxed_in": "r²SCAN", "starting_structure": "a calculated one from the Materials Project"}, "ground_state": {"method": "r²SCAN", "program": "dft", "energy_above_hull_meV_per_atom": 6, "magnetic_order": "none"}, "notes_on_the_results": {"notes": ["The bands are r²SCAN's, corrected by a fit to HSE06's own levels at 51 k-points. Near the edges the fit misses a point that is left out of it by about 10 meV, on average.", "The bands have a gap of 0.75 eV, against a gap of 0.04 eV in r²SCAN with spin–orbit coupling. HSE06 was made self-consistent on a thin k-mesh, which can widen a narrow gap by about 0.05 eV.", "Within 0.3 eV of their top, the valence bands have maxima at Γ (one valley, shared by 2 bands) and at Γ (one valley, 0.23 eV lower). Near the valence band's top the fit misses one of HSE06's own levels by 37 meV, so a valley there may be only the fit's, and the holes' masses and coefficients may be well off.", "The undoped crystal's own electrons and holes change the coefficient by 10 μV/K or more up to 10¹⁸ per cm³ at 900 K, and the second set's often at heavier doping and lower temperature too. Those values hang on the gap, and on giving electrons and holes the same relaxation time.", "The undoped values hang on the gap, and the coefficient above all on the assumption that electrons and holes have the same relaxation time. At 600 K they hold only for a perfect crystal, since a real one's defects can outnumber so few carriers. At 300 K the gap is too wide for the sums to give them.", "The highest power factor is sought among the dopings of 10¹⁷ to 10²¹ per cm³ that give the coefficient the carriers' own sign, and leave the Fermi level within 0.5 eV of the gap. At 300, 600 and 900 K it is still rising at one of those limits. At 300 K its coefficient is under 100 μV/K in size, so the carriers' own conduction of heat would leave a poor thermoelectric."]}, "run_times": {"this_property": ["r²SCAN+SOC single point with band energies, 8 runs (8 atoms, 300 k-points): from 53 s (bands at 3 k-points) to 2.7 min (bands at 66 k-points) on 16 vCPUs (AMD EPYC), summing to 13 min.", "Gaussian-process model of a hybrid's correction to the bands, 4 runs: 1 to 2 s each on 4 vCPUs (AMD EPYC), summing to 7 s.", "HSE06+SOC single point with band energies, 3 runs (8 atoms, 16 k-points, light settings): from 6.9 min (bands at 18 k-points) to 8.0 min (bands at 14 k-points) on 16 vCPUs (AMD EPYC), summing to 22 min.", "BoltzTraP2, band interpolation and Boltzmann transport (8 atoms, 10 bands, 234 irreducible k-points): 12 s on 4 vCPUs (AMD EPYC).", "BoltzTraP2, band interpolation and search for valleys (8 atoms, 10 bands, 234 irreducible k-points): 11 s on 4 vCPUs (AMD EPYC).", "Together these used 9.4 vCPU-hours."]}}